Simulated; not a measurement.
{"formula": "Cu2HgSiTe2S2", "space_group": "C2", "property": "point defect", "of": {"defect": "F on Te's site"}, "method": {"name": "HSE06 supercell at one k-point, with the atoms held where r²SCAN left them after a search in PBEsol, and corrected for its size", "program": "VASP 6.6.1, with our DFT code for the band gap and the permittivities, our DFT code for the step to the valence-band top, and pydefect 0.10.1 for the correction", "known_error": "Twenty donors' levels were 0.13 eV from measured ones on average, but the eight deeper than 0.1 eV were 0.3 off and the worst 1.2. Any check of this hybrid's levels against measurement, here or in the notes, used r²SCAN's step from the supercell's highest filled level to the valence-band top. None was repeated with the hybrid's own step, which is used here. That step is calculated in our DFT code, and is taken to be the same in VASP."}, "notes": ["Only the nearest neighbours are listed, so longer bonds may be left out.", "The remaining notes are on the crystal's structure and ground state.", "r²SCAN puts Cu's and Ag's filled d levels too high, so such a compound's gap is typically 0.6 to 1.1 eV too narrow, and can close."], "caution": "Some of these results are doubtful; see the notes after them.", "values": {"host_band_gap_eV": 1.01, "stable_charges": [1, -1], "transition_levels": [{"charges": "+1/-1", "above_valence_band_eV": 0.75, "below_conduction_band_eV": 0.26}]}, "structure": {"cell": {"a": 12.314, "b": 5.816, "c": 5.8, "beta": 116.01}, "sites": [["Cu", "4c", 0.2499, 0, 0.3033], ["Hg", "2a", 0, 0.5007, 0], ["Si", "2b", 0, 0.0482, 0.5], ["Te", "4c", 0.1412, 0.7927, 0.861], ["S", "4c", 0.1261, 0.2376, 0.4032]], "relaxed_in": "r²SCAN", "starting_structure": "a calculated one from the Open Quantum Materials Database"}, "ground_state": {"method": "r²SCAN", "program": "our DFT code", "energy_above_hull_meV_per_atom": 76, "magnetic_order": "none"}, "notes_on_the_results": {"notes": ["Charges from +1 to −1 were calculated, in a supercell of 48 atoms whose images lie 10.8 Å apart. There, at one mean-value k-point, away from Γ, VASP relaxed twelve defect structures with PBEsol, and then, with r²SCAN, the best at each charge that the defect held. A relaxation stops, often at its first step in the second functional, once it is predicted to gain under 4 meV more in the first or 8 meV in the second, and that gain is counted. One that runs out of steps may have up to 50 meV left. The size correction (after Kumagai and Oba) uses a static permittivity of 12.1 to 15.4 by axis, from our DFT code's perturbation theory with r²SCAN. That functional gives this crystal a direct gap of only 0.39 eV, so the permittivity is a rough one, from a coarse k-mesh that avoids the points of high symmetry.", "VASP then ran HSE06 on three of the defect's structures and on the perfect cell, with the atoms held. Those are the states that were stable in r²SCAN or might become so, and the hybrid hasn't tested any other charge. The valence-band top is the perfect cell's highest level, moved by HSE06's own step from its k-point to the true top, and the gap of 1.0 eV is HSE06's by our DFT code. These values leave out spin–orbit coupling, which narrows the ground state's gap by 0.04 eV. The step from the perfect cell's highest filled level to the valence-band top is 0.31 eV, by two HSE06 runs in our DFT code on r²SCAN's structures: the perfect supercell at its one k-point, and the crystal's own cell on a k-mesh. Having only one k-point shifts that level, usually downwards through the exact exchange, and counting the step from it cancels that error.", "As the Fermi level rises through the gap, the defect's charge goes from +1 to −1. (+1/−1) lies 0.75 eV above the valence-band top and 0.26 eV below the conduction-band bottom. It takes more than one electron at once (negative U), and there the charge 0 lies 0.14 eV higher.", "Counting from the valence-band top, the study from r²SCAN's energies, in the same gap, has (+1/−1) unsettled at 0.66 eV.", "At a charge of +1, it has 1 Si at 1.61 Å, where Te had 1 Si at 2.53 Å, 2 Cu at 2.60 Å and 1 Hg at 2.79 Å (of which 2 Cu are now 3.60 to 3.69 Å away and 1 Hg is now 3.61 Å away), and lies 1.0 Å off the site. At a charge of −1, it has 1 Si at 1.62 Å and 1 Hg at 2.67 Å, where Te had 1 Si at 2.53 Å, 2 Cu at 2.60 Å and 1 Hg at 2.79 Å (of which 2 Cu are now 3.20 to 3.76 Å away), and lies 1.4 Å off the site, and one Hg atom has moved 1.5 Å towards the defect's site.", "Not every starting structure settled in the search for a distortion that traps an electron at a charge of +1, so a lower state at a charge of 0 may have been missed."]}, "run_times": {"this_property": ["Our DFT code, r²SCAN single point (8 atoms, 48 k-points): 9 s on 4 vCPUs (AMD EPYC).", "Our DFT code, HSE06 single point with band energies (8 atoms, 75 k-points, bands at 2 k-points): 3.2 min on 16 vCPUs (Intel Xeon).", "Our DFT code, r²SCAN single point with band energies (8 atoms, 5×5×5 k-mesh, bands at 4 k-points): 17 s on 4 vCPUs (AMD EPYC).", "Our DFT code, r²SCAN DFPT permittivity and Born charges with their ground state (8 atoms, 50 k-points): 2.5 min on 16 vCPUs (AMD EPYC).", "Our DFT code, r²SCAN DFPT Γ-point phonons with their ground state (8 atoms, 50 k-points): 13 min on 16 vCPUs (Intel Xeon).", "pydefect, finite-size charge corrections, 16 runs: 2 to 3 s each on 4 vCPUs (AMD EPYC), summing to 38 s.", "Our DFT code, HSE06 single point of the perfect supercell for the step to the valence-band top (48 atoms, 1 k-point): 20 s on 16 vCPUs (Intel Xeon).", "Our DFT code, HSE06 single point with band edges for the step to the valence-band top (8 atoms, 125 k-points): 17 s on 16 vCPUs (Intel Xeon).", "Its runs, timed or not, include those on the perfect crystal, and the semilocal search for the defect's structures."]}}